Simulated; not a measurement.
{"formula": "Na2AuSb", "space_group": "Cmcm", "property": "point defect", "of": {"defect": "interstitial H"}, "method": {"name": "HSE06 supercell at one k-point, with the atoms held where r²SCAN+rVV10 left them after a search in PBEsol, and corrected for its size", "program": "VASP 6.6.1, with our DFT code for the band gap and the permittivities, and pydefect 0.10.1 for the correction", "known_error": "Hydrogen's levels were 0.09 eV from measured ones on average in eight semiconductors."}, "notes": ["Charges from +1 to −1 were calculated, in a supercell of 48 atoms whose images lie 10.9 Å apart. There, at one mean-value k-point, away from Γ, VASP relaxed eleven defect structures with PBEsol, and then, with r²SCAN+rVV10, the best at each charge that the defect held. A relaxation stops, often at its first step in the second functional, once it is predicted to gain under 4 meV more in the first or 8 meV in the second, and that gain is counted. One that runs out of steps may have up to 50 meV left. The size correction (after Kumagai and Oba) uses a static permittivity of 11 to 29 by axis.", "Only its likeliest places were calculated, so a lower one may have been missed. Only the nearest neighbours are listed, so longer bonds may be left out.", "A shallow level's depth isn't the hybrid's own, since the model takes its mass and permittivity from the study in r²SCAN.", "The remaining notes are on the crystal's structure and ground state.", "Without spin–orbit coupling, a narrow gap in r²SCAN+rVV10 of a compound of Sb, Te, Hg or Tl can be too wide as well as too narrow.", "With spin–orbit coupling a gap in r²SCAN+rVV10 is usually too narrow, so it needn't be nearer the real one than the gap without."], "values": {"host_band_gap_eV": 0.67, "stable_charges": [1, 0], "transition_levels": [{"charges": "+1/0", "above_valence_band_eV": 0.67, "below_conduction_band_eV": 0.0, "kind": "shallow donor"}]}, "structure": {"cell": {"a": 9.181, "b": 7.519, "c": 5.82}, "sites": [["Na", "8g", 0.1784, 0.3365, 0.25], ["Au", "4a", 0, 0, 0], ["Sb", "4c", 0, 0.7019, 0.25]], "relaxed_in": "r²SCAN+rVV10", "starting_structure": "a measured one from the Crystallography Open Database"}, "ground_state": {"method": "r²SCAN+rVV10", "program": "our DFT code", "energy_above_hull_meV_per_atom": 0, "magnetic_order": "none"}, "notes_on_the_results": {"notes": ["VASP then ran HSE06 on three of the defect's structures and on the perfect cell, with the atoms held. Those are the states that were stable in r²SCAN or might become so, and the hybrid hasn't tested any other charge. The valence-band top is the perfect cell's highest level, moved by r²SCAN's step from its k-point to the true top, and the gap of 0.7 eV is HSE06's by our DFT code. These values leave out spin–orbit coupling, which narrows the ground state's gap by 0.15 eV.", "As the Fermi level rises through the gap, the defect's charge goes from +1 to 0. (+1/0) is shallow: no deeper state of its electron was found, and a hydrogen-like model with a calculated band mass of 0.25 free-electron masses binds it by under 0.01 eV. No negative state was found to be stable in the gap (though −1 misses by under 0.01 eV).", "Counting from the valence-band top, the study from r²SCAN+rVV10's energies, in the same gap, has (+1/−1) at 0.61 eV.", "At a charge of +1, it has 1 Au at 1.80 Å, 1 Sb at 1.90 Å and 1 Na at 2.35 Å."]}, "run_times": {"this_property": ["Our DFT code, r²SCAN single point, 2 runs (8 atoms): 9 s (48 k-points) and 17 s (192 k-points) on 4 vCPUs (Intel Xeon).", "Our DFT code, r²SCAN single point with band energies, 2 runs (8 atoms, 120 k-points): 19 s (bands at 64 k-points) and 23 s (bands at 118 k-points) on 4 vCPUs (AMD EPYC).", "Our DFT code, HSE06 single point with band energies (8 atoms, 105 k-points, bands at 7 k-points): 1.9 min on 16 vCPUs (AMD EPYC).", "Our DFT code, r²SCAN single point with band energies (8 atoms, 108 k-points, bands at 4 k-points): 11 s on 4 vCPUs (AMD EPYC).", "Our DFT code, r²SCAN DFPT Γ-point phonons, permittivity and Born charges with their ground state (8 atoms, 192 k-points, 1,200-point k-mesh for the density and further k-points of its own for the field's response): 1.8 min on 16 vCPUs (AMD EPYC).", "pydefect, finite-size charge corrections, 13 runs: 2 to 4 s each on 4 vCPUs (Intel Xeon), summing to 33 s.", "Its runs, timed or not, include those on the perfect crystal, and the semilocal search for the defect's structures."]}}